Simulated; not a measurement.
{"formula": "WCr5Ir6", "space_group": "P2/m", "property": "Bader charges", "method": {"name": "r²SCAN, with Bader's analysis of the density", "program": "our DFT code", "known_error": "In our tests on over 100 crystals, our DFT code's and VASP's mean charges of an element differed by 0.01 e in the median, and by about 0.3 e at most, in perchlorates, where our DFT code's match a calculation with all the electrons."}, "notes": ["A Bader charge is not an oxidation state: in a salt it's usually smaller, and in an alloy it also counts how the atoms share the space.", "Our own script averages the atoms' charges, and gives any maximum of the density on a bond between two like atoms of a non-metal or metalloid to those atoms.", "Electrons between the atoms, as in an electride, count as an atom's unless the density has a maximum there.", "The values leave out spin–orbit coupling.", "The remaining notes are on the crystal's structure and ground state.", "r²SCAN puts the magnetic metals Cr, Fe and Co too low in energy beside many of their compounds, so one that has been made can seem unstable, most of all where that element is among its competing phases.", "r²SCAN can give a metal moments that are too large, or that the real one lacks, and can choose the wrong order.", "r²SCAN's large moments on Cr made several metals' volumes over 5% too large in our tests."], "structure": {"cell": {"a": 4.602, "b": 5.491, "c": 6.611, "beta": 92.68}, "sites": [["W", "1a", 0, 0, 0], ["Cr", "1b", 0, 0.5, 0], ["Cr", "2m", 0.3468, 0, 0.66], ["Cr", "2n", 0.3409, 0.5, 0.667], ["Ir", "2j", 0.5, 0.2513, 0], ["Ir", "4o", 0.1566, 0.251, 0.3316]], "relaxed_in": "r²SCAN", "starting_structure": "a calculated one from the Alexandria database"}, "values": {"mean_charges_e": {"W": 1.04, "Cr": 0.95, "Ir": -0.97}, "mean_basin_volumes_Å3": {"W": 12.9, "Cr": 9.6, "Ir": 17.7}}, "ground_state": {"method": "r²SCAN", "program": "our DFT code", "energy_above_hull_meV_per_atom": 1, "magnetic_order": "antiferromagnetic"}, "run_times": {"this_property": ["Our DFT code, r²SCAN single point with Bader charges (24 atoms, 280 k-points, spin-polarised): 1.9 min on 16 vCPUs (Intel Xeon)."]}}